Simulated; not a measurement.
{"formula": "Rb3LiPa2Te6", "space_group": "C2/m", "property": "magnetic ground state among collinear orders", "method": {"name": "r²SCAN+rVV10", "program": "dft", "known_error": "On compounds of Ce, Yb and the actinides in our tests, it told rightly whether a magnet has a net moment or is an antiferromagnet in 29 of 41, and gave moments to 30 of 43 that have no magnetic order. Its competing phases and elements may have used any of our builds. Put on one zero, their energies agreed within 0.13 meV per atom in nine of ten, but about one magnetic run in fifty ended in another state."}, "notes": ["The moments are spins alone, and a site's is that within a sphere whose radius is about 0.4 of its atom's shortest bond.", "The values with spin–orbit coupling rest on a further run, with no atom moved and the spins started along c. All the others leave it out.", "Few compounds of Pa have been made, so a missing competing phase is likelier than usual.", "A partly filled 5f shell has several states in r²SCAN, and a calculation can end in one that is up to 0.1 eV per atom above the lowest, with another gap and another ranking of the magnetic orders.", "The moments on protactinium are the spins alone, without the orbital moment, which opposes the spin and is usually as large or larger. The real moments on protactinium, and their order, may be quite different, or they may vanish.", "The fillings of the 5f orbitals in these states weren't compared, so some of the difference between them may not be a coupling of the spins.", "With moments on an open 5f shell, the gap in r²SCAN+rVV10 was typically one to two thirds of HSE06's in our tests, both without spin–orbit coupling, which may narrow them.", "With spin–orbit coupling a gap in r²SCAN+rVV10 is usually too narrow, so it needn't be nearer the real one than the gap without."], "caution": "Some of these results are doubtful; see the notes after them.", "values": {"magnetic_order": "antiferromagnetic", "kind_of_order_is_decided_in_this_method": true, "net_moment_μB_per_formula_unit": 0.0, "site_moments_μB": {"Pa": [1.07, -1.07]}, "with_spin_orbit": {"sizes_of_spin_moments_μB": {"Pa": 0.98}}, "without_it_on_the_same_k_points": {"sizes_of_spin_moments_μB": {"Pa": 1.07}}, "list_of_orders": [{"order": "spins opposed in all of the Pa–Pa pairs at 4.45 Å, all at 4.61 Å and none at 8.82 Å", "energy_meV_per_magnetic_atom": -131}, {"order": "the ground state's order (spins opposed in all of the Pa–Pa pairs at 4.45 Å, all at 4.61 Å and all at 8.82 Å)", "energy_meV_per_magnetic_atom": -131}, {"order": "spins opposed in half of the Pa–Pa pairs at 4.45 Å, all at 4.61 Å and half at 8.82 Å", "energy_meV_per_magnetic_atom": -129}, {"order": "spins opposed in all of the Pa–Pa pairs at 4.45 Å, none at 4.61 Å and none at 8.82 Å", "energy_meV_per_magnetic_atom": -129}, {"order": "parallel spins", "energy_meV_per_magnetic_atom": 0}]}, "structure": {"cell": {"a": 7.884, "b": 13.661, "c": 8.777, "beta": 107.33}, "sites": [["Rb", "2a", 0, 0, 0], ["Rb", "4g", 0, 0.338, 0], ["Li", "2d", 0, 0.5, 0.5], ["Pa", "4h", 0, 0.1672, 0.5], ["Te", "4i", 0.2268, 0, 0.6996], ["Te", "8j", 0.2381, 0.3294, 0.7026]], "relaxed_in": "r²SCAN+rVV10", "starting_structure": "a calculated one from the Alexandria database"}, "ground_state": {"method": "r²SCAN+rVV10", "program": "dft", "energy_above_hull_meV_per_atom": 15}, "notes_on_the_results": {"notes": ["By their coarse meshes of k-points, the list's energies can be several meV off.", "Spins are opposed in all of the Pa–Pa pairs at 4.55 Å and in all at 4.57 Å. The spins form alternating (010) layers, 2.3 to 4.6 Å apart.", "This is the lowest state found from 11 collinear starts. The list's distances and energies, per Pa, are from rougher runs with fewer k-points, on the structure relaxed from parallel spins. With the two compared states relaxed and with the full k-points, this state lies 148 meV per Pa below parallel spins. The list leaves out further states, from −129 up."]}}